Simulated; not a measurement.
{"formula": "Na5MnO4", "space_group": "Pmn2_1", "property": "electric field gradients and quadrupole couplings", "method": {"name": "r²SCAN+U (U = 1.7 eV on Mn)", "program": "dft", "known_error": "In our tests on 74 crystals, none a known magnet or with a U, 83 quadrupole couplings lay typically 10% from the measured ones, but small ones can be far off, and in four salts with nearly degenerate d orbitals Fe's Mössbauer splittings were mostly 1.6 to 3 times too large."}, "notes": ["The gradients are for atoms at rest. Vzz is the tensor's principal value of largest size. A coupling is the size of eQVzz/h, for the isotope's tabulated quadrupole moment Q (Stone, IAEA, INDC(NDS)-0833, 2021). A site's number counts its element's sites in the structure's order.", "The gradients are those of the magnetic state, whose order, uneven filling of the orbitals or slight distortion can give a site a gradient or an asymmetry that the structure's symmetry forbids. Where it makes a site's atoms differ, the largest is given. An NQR line leaves out the hyperfine field of that order, which would split it.", "The remaining notes are on the crystal's structure and ground state.", "In our tests on oxides, the gap in r²SCAN with a U missed measured ones by 0.5 eV on average, and was about as often too wide as too narrow.", "r²SCAN+U can choose the wrong magnetic order, or give one to a crystal that really has none."], "caution": "Some of these results are doubtful; see the notes after them.", "structure": {"cell": {"a": 7.74, "b": 5.981, "c": 5.775}, "sites": [["Na", "2a", 0, 0.1779, 0], ["Na", "4b", 0.1781, 0.5715, 0.3024], ["Na", "4b", 0.1988, 0.1063, 0.4922], ["Mn", "2a", 0, 0.6728, 0.7441], ["O", "2a", 0, 0.3744, 0.6226], ["O", "2a", 0, 0.7865, 0.0504], ["O", "4b", 0.2253, 0.7567, 0.6446]], "relaxed_in": "r²SCAN+U (U = 1.7 eV on Mn)", "starting_structure": "a calculated one from the Materials Project"}, "values": {"sites": {"Na1": {"Vzz_1e21_V_per_m2": 1.43, "asymmetry": 0.26, "Vzz_axis": "at 67° to its shortest bond (to O)", "isotope": "23Na", "quadrupole_coupling_size_MHz": 3.6, "highest_NQR_line_MHz": 1.82}, "Na2": {"Vzz_1e21_V_per_m2": 1.86, "asymmetry": 0.94, "Vzz_axis": "at 90° to its shortest bond (to O)", "isotope": "23Na", "quadrupole_coupling_size_MHz": 4.67, "highest_NQR_line_MHz": 2.66}, "Na3": {"Vzz_1e21_V_per_m2": 2.02, "asymmetry": 0.89, "Vzz_axis": "at 76° to its shortest bond (to O)", "isotope": "23Na", "quadrupole_coupling_size_MHz": 5.09, "highest_NQR_line_MHz": 2.86}, "Mn": {"Vzz_1e21_V_per_m2": 1.35, "asymmetry": 0.04, "isotope": "55Mn", "quadrupole_coupling_size_MHz": 10.8, "highest_NQR_line_MHz": 3.24}, "O1": {"Vzz_1e21_V_per_m2": 4.08, "asymmetry": 0.73, "isotope": "17O", "quadrupole_coupling_size_MHz": 2.52, "highest_NQR_line_MHz": 0.698}, "O2": {"Vzz_1e21_V_per_m2": 4.51, "asymmetry": 0.59, "isotope": "17O", "quadrupole_coupling_size_MHz": 2.79, "highest_NQR_line_MHz": 0.79}, "O3": {"Vzz_1e21_V_per_m2": 4.51, "asymmetry": 0.69, "isotope": "17O", "quadrupole_coupling_size_MHz": 2.79, "highest_NQR_line_MHz": 0.778}}}, "ground_state": {"method": "r²SCAN+U", "program": "dft", "energy_above_hull_meV_per_atom": 21, "magnetic_order": "antiferromagnetic"}, "notes_on_the_results": {"notes": ["Where the asymmetry is near 1, Vzz's sign and axis say little.", "The remaining notes are on the crystal's structure and ground state.", "The electrons with a U may settle in several states, and this is the lowest that a search found in this cell."]}, "run_times": {"this_property": ["r²SCAN+U single point with electric field gradients (40 atoms, 80 k-points, spin-polarised): 44 s on 16 vCPUs (AMD EPYC)."]}}